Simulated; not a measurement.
{"formula": "Na5Er4Si4O16F", "space_group": "I-4", "property": "large polarons", "method": {"name": "r²SCAN, by Fröhlich's model and Feynman's solution of it, from the band masses, the Born charges and the vibrations at Γ", "program": "our DFT code", "known_error": "In our tests on six simple semiconductors and halides, the electrons' coupling lay within 20% of the value that follows from measurements in five (listed by Devreese, arXiv:cond-mat/0004497) and was half of it in CuCl (whose measured phonon we took from memory), and holes, edges of d or f bands and compounds of Pb, Bi or Po weren't tested; none of those tests used our PAW files with 4f in the core."}, "notes": ["With 4f held in the core, the band edges are those of the other electrons, and the real crystal may have a 4f level between them.", "Masses are in electron masses, at the polar phonons' energy from each band edge, and α is the Fröhlich coupling. The model leaves out short-range forces, which can trap a carrier whatever its α.", "Here k is in the reciprocal vectors of the cell that is given.", "The remaining notes are on the crystal's structure and ground state.", "Er is calculated as trivalent, with its 4f electrons held in the core, so their moment and levels are left out. Its PAW file is pslibrary's, regenerated with an added f projector that was set by agreement with VASP.", "The gap in r²SCAN is usually too narrow, but the 4f levels that are left out, above all Pr's and Tb's, can really lie inside a wide gap, and make the real one narrower still."], "values": {"electron_frohlich_coupling": 2.8, "electron_polaron_binding_meV": 167, "electron_polaron_mass_m_e": 0.9, "hole_frohlich_coupling": 10.3, "hole_polaron_binding_meV": null, "hole_polaron_mass_m_e": null, "mean_longitudinal_polar_phonon_meV": 58}, "structure": {"cell": {"a": 11.447, "c": 5.369}, "sites": [["Na", "2a", 0, 0, 0], ["Na", "8g", 0.0893, 0.3948, 0.4906], ["Er", "8g", 0.1151, 0.8185, 0.4755], ["Si", "8g", 0.1043, 0.2469, 0.9885], ["O", "8g", 0.0331, 0.2057, 0.7409], ["O", "8g", 0.0489, 0.1852, 0.2339], ["O", "8g", 0.1107, 0.3882, 0.0163], ["O", "8g", 0.2038, 0.7623, 0.071], ["F", "2b", 0, 0, 0.5]], "relaxed_in": "r²SCAN", "starting_structure": "a calculated one from the Materials Project"}, "ground_state": {"method": "r²SCAN", "program": "our DFT code", "energy_above_hull_meV_per_atom": 3, "magnetic_order_without_4f_moments": "none"}, "notes_on_the_results": {"notes": ["ε∞ is 2.95 and ε₀ is 11.2, and 1/ε∞ − 1/ε₀, as a mean over directions, is 0.248. The longitudinal polar modes that screen most lie between 32 and 127 meV. One mean stands for them only roughly.", "Electrons, at Γ: the conductivity mass is 0.50, and α uses ⟨√m⟩² = 0.50. Summed over the polar modes, α is 2.80, and with a mean phonon of 57 meV the length √(ħ/2mω) is 11.6 Å. The polaron is bound by 167 meV, and its mass is 0.90.", "Holes, at a point near k = (0, 0, 0.18): the conductivity mass is 8.3, and α uses ⟨√m⟩² = 6.9. Summed over the polar modes, α is 10.35, and with a mean phonon of 58 meV the length √(ħ/2mω) is 3.1 Å. The polaron is bound by 823 meV, and its mass is 1400. With the band's anisotropy, the coupling adds to the polaron's mass, to first order, as α = 12.13 would in a round band. By direction and band, the masses run from about 3.2 to 13 or more, so one mass stands for them only roughly. The polaron's binding and mass count as no value, since so strongly coupled a carrier may well trap itself and hop, which a large polaron's model doesn't describe. Many carriers would lie further from the edge than the band was followed, so the conductivity mass and the polaron's mass are rough.", "Each band within 0.12 eV of an edge is calculated out to 0.4 Å⁻¹ from it, and interpolated smoothly between the calculated directions. The conductivity mass is from the carriers' mean squared speed in those bands, by Boltzmann's weights. Their kT is set to two fifths of the phonons' energy, so that a parabolic band's current would be carried at that energy.", "For the coupling and the range of masses, a band is taken as a parabola in each direction, which understates α and the polaron's mass where it flattens further out. Where it doesn't reach the phonons' energy, the parabola is fitted where it comes nearest to that, and is rough. In the coupling, a split-off band counts by its Boltzmann factor at 300 K, or is left out if it's over 0.04 eV away and flat in some direction. A polaron's mass is the conductivity mass times the factor that Feynman's whole solution gives for the ellipsoid that best fits its band."]}, "run_times": {"this_property": ["Our DFT code, r²SCAN DFPT Γ-point phonons, permittivity and Born charges with their ground state (30 atoms, 24 k-points): 9.5 min on 16 vCPUs (AMD EPYC).", "Our DFT code, r²SCAN single point with band energies, 2 runs (30 atoms, 24 k-points): 19 s (bands at 49 k-points) and 32 s (bands at 99 k-points) on 16 vCPUs (AMD EPYC).", "Our DFT code, r²SCAN single point with band energies (30 atoms, 24 k-points, bands at 1 k-point): 14 s on 4 vCPUs (AMD EPYC).", "Together these used 2.8 vCPU-hours."]}}